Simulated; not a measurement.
{"formula": "YUCl6", "space_group": "R-3", "property": "electric field gradients and quadrupole couplings", "method": {"name": "r²SCAN+U (U = 1 eV on uranium)", "program": "dft", "known_error": "In our tests on 74 crystals, none a known magnet or with a U, 83 quadrupole couplings lay typically 10% from the measured ones, but small ones can be far off, and in four salts with nearly degenerate d orbitals Fe's Mössbauer splittings were mostly 1.6 to 3 times too large."}, "notes": ["The gradients are for atoms at rest. Vzz is the tensor's principal value of largest size. A coupling is the size of eQVzz/h, for the isotope's tabulated quadrupole moment Q (Stone, IAEA, INDC(NDS)-0833, 2021).", "Spin–orbit coupling is left out, which can move the gradients at and beside U. In our tests it moved some heavy elements' by next to nothing, and Bi's in Bi₂Se₃ by over half.", "The gradients are those of the magnetic state, whose order, uneven filling of the orbitals or slight distortion can give a site a gradient or an asymmetry that the structure's symmetry forbids. Where it makes a site's atoms differ, the largest is given. An NQR line leaves out the hyperfine field of that order, which would split it.", "The remaining notes are on the crystal's structure and ground state.", "The ground state's moments on uranium are the spins alone, without the orbital moments that spin–orbit coupling brings. The real moments on uranium, and their order, may be quite different, or they may vanish.", "In our tests on UO₂, CeO₂ and CeF₃, the gap in r²SCAN+U was about 1 to 3 eV too narrow (against the measured gaps in Chen and Kaltsoyannis, J. Phys. Chem. C 126, 11426, 2022; Lukens et al., Chemical Science, 2023; and Itoh et al., Journal of Luminescence, 2009).", "With spin–orbit coupling a gap in r²SCAN+U is usually too narrow, so it needn't be nearer the real one than the gap without.", "r²SCAN+U can choose the wrong magnetic order, or give one to a crystal that really has none."], "caution": "The crystal's structure or ground state is in some doubt; see the notes after the results.", "values": {"sites": {"Y": {"Vzz_1e21_V_per_m2": -0.42, "asymmetry": 0.0}, "U": {"Vzz_1e21_V_per_m2": null}, "Cl": {"Vzz_1e21_V_per_m2": 6.11, "asymmetry": 0.35, "Vzz_axis": "at 22° to its shortest bond (to Y)", "isotope": "35Cl", "quadrupole_coupling_size_MHz": 12.1, "highest_NQR_line_MHz": 6.16}}}, "structure": {"cell": {"a": 6.673, "c": 18.77}, "sites": [["Y", "3a", 0, 0, 0], ["U", "3b", 0, 0, 0.5], ["Cl", "18f", 0.0106, 0.3405, 0.7479]], "relaxed_in": "r²SCAN+U (U = 1 eV on uranium)", "starting_structure": "a calculated one from the Alexandria database"}, "ground_state": {"method": "r²SCAN+U", "program": "dft", "energy_above_hull_meV_per_atom": 52, "magnetic_order": "ferromagnetic", "kind_of_order_is_decided_in_this_method": false}, "notes_on_the_results": {"notes": ["In 10²¹ V/m², Vzz comes out as −1.74 (asymmetry 0.00) at U. That isn't given as a value, since the f shell may be partly filled, and this calculation can't be relied on for which of its orbitals are filled.", "By Löwdin's projections, Cl's p orbital along the axis of Vzz holds 1.74 electrons, and the two across it 1.86 each on average. These counts move charge from anions to cations, so they compare only between sites with like neighbours, and to about 0.03 electron. In our tests an imbalance of under 0.2 electron followed the gradient poorly.", "The remaining notes are on the crystal's structure and ground state.", "The magnetic order is undecided, since the lowest states are too close to rank with confidence.", "The gap depends on the order: in r²SCAN+U and on the same k-points, another state, with opposed spins and no net moment, has a gap that is 0.10 eV wider.", "The electrons with a U may settle in several states, and this is the lowest that a search found in this cell."]}, "run_times": {"this_property": ["r²SCAN+U single point with electric field gradients (8 atoms, 200 k-points, spin-polarised): 64 s on 4 vCPUs (Intel Xeon).", "r²SCAN+U single point (8 atoms, 200 k-points, spin-polarised): 61 s on 4 vCPUs (Intel Xeon).", "Together these used 8.3 vCPU-minutes."]}}